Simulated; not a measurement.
{"formula": "MgTe", "space_group": "P6_3mc", "property": "relaxed structure and ground state", "method": {"name": "r²SCAN+rVV10", "program": "dft", "spin_orbit_shift_from": {"band gap": "r²SCAN+rVV10+SOC", "formation energy": "r²SCAN+rVV10+SOC"}, "in_general": "The crystal is relaxed with density functional theory in a plane-wave PAW code, using r²SCAN+rVV10, with spin. That is r²SCAN, a meta-GGA functional, with the nonlocal rVV10 term for dispersion forces. DFT starts from a learned potential's guess (PET-MAD or PET-OMat) where that lies near the starting structure, and from the starting structure too where the guess goes far. A few collinear magnetic orders are tried wherever a moment survives, and the relaxation keeps the starting symmetry unless such an order lowers it. All this is at 0 K, for perfectly ordered crystals, without zero-point energy, spin–orbit coupling or a Hubbard U."}, "structure": {"cell": {"a": 4.559, "c": 7.426}, "sites": [["Mg", "2b", "1/3", "2/3", 0], ["Te", "2b", "1/3", "2/3", 0.3762]], "relaxed_in": "r²SCAN+rVV10", "starting_structure": "a measured one from the Crystallography Open Database", "before_relaxation": {"space_group": "P6_3mc", "cell": {"a": 4.54, "c": 7.395}, "sites": [["Mg", "2b", "1/3", "2/3", 0], ["Te", "2b", "1/3", "2/3", 0.37]]}}, "values": {"volume_Å3_per_atom": 33.42, "density_g_per_cm3": 3.77, "formation_energy_eV_per_atom": -1.029, "cohesive_energy_eV_per_atom": 3.19, "band_gap_eV": 3.16, "least_direct_gap_eV": 3.16, "formation_energy_with_spin_orbit_eV_per_atom": -1.02, "band_gap_with_spin_orbit_eV": 2.9, "magnetic_order": "none"}, "measured": ["Measured at an unlisted temperature: a = 4.540 Å and c = 7.395 Å (Klemm and Wahl, Zeitschrift für anorganische und allgemeine Chemie 266, 289, 1951; COD 1538744). The relaxed volume is 1.3% larger. In the measured cell, the relaxed fractional coordinates put every atom within 0.03 Å of its measured place."], "notes_on_the_results": {"notes": ["Relaxed MgTe: space group P6_3mc, 4 atoms in the primitive cell, 33.42 Å³ per atom, 3.77 g/cm³", "Neighbours: Mg has 4 Te at 2.79 Å [MgTe₄ tetrahedron]. Te has 4 Mg at 2.79 Å.", "Formation energy: −1.029 eV per atom, from hcp Mg (space group P6_3/mmc) and trigonal Te (space group P3_121).", "Magnetism: no moments survive from a start with parallel spins.", "Band gap (r²SCAN+rVV10): 3.16 eV, direct, at Γ.", "Band gap in r²SCAN+rVV10, with spin–orbit coupling: 2.90 eV, against 3.16 eV without it. With it the gap is direct, or nearly so.", "In r²SCAN+rVV10 the coupling raises the formation energy by 0.009 eV per atom, to −1.020."]}, "run_times": {"this_calculation": ["r²SCAN+rVV10 single point, 3 runs (4 atoms): from 7 s (320 k-points) to 10 s (75 k-points, spin-polarised) on 4 vCPUs (AMD EPYC), summing to 24 s.", "r²SCAN+rVV10 relaxation (4 atoms, 75 k-points, 4 steps): 12 s on 4 vCPUs (AMD EPYC).", "r²SCAN+rVV10 single point with band energies, 2 runs (4 atoms, 75 k-points): 4 s (bands at 3 k-points) and 8 s (bands at 60 k-points) on 4 vCPUs (AMD EPYC).", "r²SCAN+rVV10+SOC single point with band energies (4 atoms, 75 k-points, bands at 9 k-points): 27 s on 4 vCPUs (AMD EPYC).", "r²SCAN+rVV10+SOC single point with band energies (4 atoms, 75 k-points, with a search for the band edges over many further k-points): 13 s on 16 vCPUs (AMD EPYC).", "Together these used 8.5 vCPU-minutes."]}}